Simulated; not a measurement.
{"formula": "V4C", "space_group": "I4_1/amd", "property": "plasma frequency and Fermi velocity", "method": {"name": "r²SCAN", "program": "The DFT code and BoltzTraP2 26.3.1", "known_error": "In our tests on 28 metals, its plasma frequencies missed the measured ones by 13% in the median and were mostly too high, most of all in the magnets Fe and FeSn, at 1.7 and 2.6 times the measured."}, "notes": ["BoltzTraP2 interpolated the bands from 1063 irreducible k-points. The sums over the Fermi surface are at 300 K, without spin–orbit coupling. The plasma frequency is Drude's, unscreened. All electrons are taken to have one mean free path λ, which isn't calculated. Correlations that make electrons heavier are left out."], "structure": {"origin_choice": 2, "cell": {"a": 6.557, "c": 5.483}, "sites": [["V", "16h", 0, 0.0512, 0.2119], ["C", "4a", 0, 0.75, 0.125]], "relaxed_in": "r²SCAN", "starting_structure": "a calculated one from the Alexandria database"}, "values": {"plasma_frequency_eV": 2.31, "rms_fermi_velocity_1e5_m_per_s": 2.21, "resistivity_times_mean_free_path_1e-16_ohm_m2": 21.7, "lowest_plasma_frequency_eV": 1.77, "highest_plasma_frequency_eV": 2.54, "resistivity_times_mean_free_path_along_best_axis_1e-16_ohm_m2": 18.2, "resistivity_times_mean_free_path_along_worst_axis_1e-16_ohm_m2": 35.3}, "ground_state": {"method": "r²SCAN", "program": "dft", "energy_above_hull_meV_per_atom": 95, "magnetic_order": "none"}, "notes_on_the_results": {"notes": ["The plasma frequency is 2.54 eV in the ab plane and 1.77 along c, with a root mean square of 2.31. On their own k-mesh, these sums have 0.49 states per eV and atom at the Fermi level.", "The resistivity times λ is 18.2 × 10⁻¹⁶ Ω m² in the ab plane and 35.3 along c, with a harmonic mean of 21.7."]}, "run_times": {"this_property": ["r²SCAN single point with band energies (10 atoms, 360 k-points, bands at 75 k-points): 15 s on 4 vCPUs (AMD EPYC).", "r²SCAN single point with band energies, 6 runs (10 atoms, 360 k-points): from 8 s (bands at 163 k-points) to 25 s (bands at 1,063 k-points) on 16 vCPUs (AMD EPYC), summing to 88 s.", "BoltzTraP2, band interpolation and Boltzmann transport, 4 runs (10 atoms): from 4 s (6 bands, 75 irreducible k-points) to 11 s (7 bands, 1,063 irreducible k-points) on 4 vCPUs (Intel Xeon), summing to 27 s.", "Together these used 26 vCPU-minutes."]}}